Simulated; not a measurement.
{"formula": "LiMnO4·3H2O", "space_group": "P6_3mc", "property": "Seebeck coefficient against doping and temperature", "of": {"carriers": "electrons"}, "method": {"name": "Boltzmann equation at a constant relaxation time, on r²SCAN's bands with spin–orbit coupling and without rVV10", "program": "The DFT code and BoltzTraP2 26.3.1", "known_error": "In our only tests with gaps over 1 eV in r²SCAN, on three oxides and TiCoSb, whose gaps reach 2.2 eV, it fell short of all 14 measured coefficients, typically by a third."}, "notes": ["BoltzTraP2 interpolated the bands from 37 k-points that symmetry leaves distinct, and misses further points near the edges by about 2 meV.", "Each mass is that of one parabolic band with as many electrons and the same conductivity or Seebeck coefficient.", "The values without an axis are for grains of all orientations side by side.", "While one sign of carrier conducts, the coefficient depends on how the relaxation time changes with energy, and not on its length. The second set of values has scattering in proportion to the density of states, which in doped crystals missed measurements by more, nearly always falling short, and sometimes had the wrong sign.", "Doping only moves the Fermi level in the static crystal's bands, which is crude at 10²¹ per cm³. Phonon drag and polarons are left out, and whether the crystal can be so doped or so heated isn't calculated.", "The remaining notes are on the crystal's structure and ground state.", "The gap in r²SCAN+rVV10 is typically 20 to 30% too narrow, by our tests."], "caution": "Some of these results are doubtful; see the notes after them.", "structure": {"cell": {"a": 7.6, "c": 5.236}, "sites": [["Li", "2a", 0, 0, 0], ["Mn", "2b", "1/3", "2/3", 0.2407], ["O", "2b", "1/3", "2/3", 0.9378], ["O", "6c", 0.1233, 0.8767, 0.7491], ["O", "6c", 0.4481, 0.5519, 0.3411], ["H", "12d", 0.0663, 0.3357, 0.763]], "relaxed_in": "r²SCAN+rVV10", "starting_structure": "a calculated one from the Materials Project"}, "values": {"net_doping_per_cm3": [1e+18, 1e+19, 1e+20, 1e+21], "seebeck_coefficient_microvolt_per_K": {"300 K": [-860, -662, -464, -268], "600 K": [-897, -699, -500, -301], "900 K": [-902, -704, -505, -305]}, "seebeck_coefficient_with_scattering_by_density_of_states_microvolt_per_K": {"300 K": [-830, -631, -434, -246], "600 K": [-912, -714, -515, -318], "900 K": [-921, -723, -524, -325]}, "seebeck_coefficient_by_axis_microvolt_per_K": {"a": {"300 K": [-833, -635, -436, -238], "600 K": [-865, -666, -468, -268], "900 K": [-874, -676, -477, -277]}, "c": {"300 K": [-956, -757, -559, -360], "600 K": [-946, -748, -549, -348], "900 K": [-933, -735, -536, -335]}}, "conductivity_over_relaxation_time_1e18_per_ohm_m_s": {"300 K": [0.0015, 0.015, 0.15, 1.4], "600 K": [0.0011, 0.011, 0.11, 1.0], "900 K": [0.00083, 0.0083, 0.083, 0.81]}, "conductivity_over_relaxation_time_by_axis_1e18_per_ohm_m_s": {"a": {"300 K": [0.0018, 0.018, 0.17, 1.6], "600 K": [0.00095, 0.0095, 0.095, 0.91], "900 K": [0.00065, 0.0065, 0.065, 0.62]}, "c": {"300 K": [0.001, 0.01, 0.1, 1.1], "600 K": [0.0013, 0.013, 0.13, 1.3], "900 K": [0.0012, 0.012, 0.12, 1.2]}}, "fermi_level_above_the_conduction_band_bottom_eV": {"300 K": [-0.21, -0.15, -0.09, -0.02], "600 K": [-0.46, -0.34, -0.22, -0.1], "900 K": [-0.72, -0.54, -0.36, -0.18]}, "conductivity_mass_in_electron_masses": {"300 K": [19, 19, 19, 20], "600 K": [27, 27, 27, 27], "900 K": [34, 34, 34, 35]}, "seebeck_mass_in_electron_masses": {"300 K": [17, 17, 17, 17], "600 K": [11, 11, 11, 11], "900 K": [7.9, 7.9, 7.9, 7.6]}, "highest_power_factor_over_relaxation_time_1e10_W_per_m_K2_s": {"300 K": 10, "600 K": 9.3, "900 K": 7.6}, "doping_at_that_power_factor_per_cm3": {"300 K": 1e+21, "600 K": 1e+21, "900 K": 1e+21}, "seebeck_coefficient_at_that_power_factor_microvolt_per_K": {"300 K": -268, "600 K": -301, "900 K": -305}, "gap_of_these_bands_eV": 2.38}, "ground_state": {"method": "r²SCAN+rVV10", "program": "dft", "energy_above_hull_meV_per_atom": 46, "magnetic_order": "none"}, "notes_on_the_results": {"notes": ["The electrons are so heavy that they may hop rather than move in bands, which the calculation assumes.", "The bands have a gap of 2.38 eV, against a gap of 2.39 eV without spin–orbit coupling.", "Within 0.3 eV of their bottom, the conduction bands have minima at Γ (one valley, shared by 2 bands) and at A (one valley, shared by 2 bands, 0.05 eV higher). Valleys with a barrier of under 15 meV between them count as one.", "The highest power factor is sought among the dopings of 10¹⁷ to 10²¹ per cm³ that give the coefficient the carriers' own sign, and leave the Fermi level within 0.5 eV of the gap. At 300, 600 and 900 K it is still rising at one of those limits."]}, "run_times": {"this_property": ["r²SCAN single point, 2 runs (30 atoms): 12 s (45 k-points) and 18 s (175 k-points) on 4 vCPUs (AMD EPYC).", "r²SCAN single point with band energies (30 atoms, 45 k-points, bands at 37 k-points): 7 s on 16 vCPUs (AMD EPYC).", "r²SCAN single point with band energies (30 atoms, 45 k-points, bands at 12 k-points): 28 s on 4 vCPUs (AMD EPYC).", "r²SCAN+SOC single point with band energies, 2 runs (30 atoms, 45 k-points): 23 s (bands at 53 k-points) and 24 s (bands at 20 k-points) on 16 vCPUs.", "BoltzTraP2, band interpolation and Boltzmann transport (30 atoms, 32 bands, 37 irreducible k-points): 6 s on 4 vCPUs (AMD EPYC).", "BoltzTraP2, band interpolation and search for valleys (30 atoms, 32 bands, 37 irreducible k-points): 2 s on 4 vCPUs (AMD EPYC).", "Together these used 19 vCPU-minutes."]}}